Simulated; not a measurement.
{"formula": "SrMg3Cu", "space_group": "Pm-3m", "property": "Bader charges", "method": {"name": "r²SCAN, with Bader's analysis of the density", "program": "our DFT code", "known_error": "In our tests on over 100 crystals, our DFT code's and VASP's mean charges of an element differed by 0.01 e in the median, and by about 0.3 e at most, in perchlorates, where our DFT code's match a calculation with all the electrons."}, "notes": ["A Bader charge is not an oxidation state: in a salt it's usually smaller, and in an alloy it also counts how the atoms share the space.", "Our own script averages the atoms' charges, and gives any maximum of the density on a bond between two like atoms of a non-metal or metalloid to those atoms.", "The remaining notes are on the crystal's structure and ground state.", "r²SCAN can give a metal moments that are too large, or that the real one lacks, and can choose the wrong order."], "caution": "Some of these results are doubtful; see the notes after them.", "structure": {"cell": {"a": 5.05}, "sites": [["Sr", "1a", 0, 0, 0], ["Mg", "3c", 0, 0.5, 0.5], ["Cu", "1b", 0.5, 0.5, 0.5]], "relaxed_in": "r²SCAN", "starting_structure": "a calculated one from the Alexandria database"}, "values": {"mean_charges_e": null}, "ground_state": {"method": "r²SCAN", "program": "our DFT code", "energy_above_hull_meV_per_atom": 99, "magnetic_order": "ferromagnetic"}, "notes_on_the_results": {"notes": ["A run for this analysis departs from the ground state's: a moment differs by 0.67 μB. So one of the two isn't converged, or they are in different states. For that reason its figures, which follow, don't count as the crystal's values.", "Bader charges, in e, as each element's mean: Sr +1.21, Mg +1.02 and Cu −4.25.", "The atoms' regions have mean volumes, in Å³, of: Sr 24.0, Mg 14.6 and Cu 61.0."]}, "run_times": {"this_property": ["Our DFT code, r²SCAN single point with Bader charges, 2 runs (5 atoms, 686 k-points, spin-polarised): 61 to 65 s each on 4 vCPUs (Intel Xeon)."]}}